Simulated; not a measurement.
{"series": "Ions by the loss of Me from SiMeₙ(NC4H8), in the gas", "what_changes": "the number of Me ligands, n", "about": "These values are gathered from the members' own records, and the series may have further members that aren't given here. A pair of members is compared in the methods that have both. The methods disagree on it if two put it in opposite orders, each by more than any stated margin, and it's otherwise too close to tell if one is within that margin. Signs are counted likewise. A percentage is null where the mean size is within the margin. Agreement between methods doesn't show that they're right.", "quantities": [{"quantity": "the threshold at 0 K of dissociative attachment, with the electron on what is lost, in eV", "methods_and_checks": ["A threshold is the least energy that an electron has to bring for the parts at rest, with no barrier or resonance calculated, and a negative one means that the step gives out energy. Single points in PySCF, in a triple-zeta basis with diffuse functions (quadruple zeta for CCSD(T)), on ωB97X-D3(BJ) structures, with a shared spin–orbit shift and, unless the value is vertical, zero-point energy. A member may never have been made. Each ion has the lowest form that any start reached. Other isomers weren't searched for, and may lie lower. Thresholds of attachment aren't checked against measurements."], "members": [{"member": "e⁻ + SiMe(NC4H8) → Si(NC4H8) + CH3⁻", "ωB97M-V": 3.12, "PBE0-D3(BJ)": 3.07, "r²SCAN-D4": 2.97, "B2GP-PLYP-D3(BJ)": 3.05, "CCSD(T)": 3.02}, {"member": "e⁻ + SiMe2(NC4H8) → SiMe(NC4H8) + CH3⁻", "ωB97M-V": 1.89, "PBE0-D3(BJ)": 2.24, "r²SCAN-D4": 2.23, "B2GP-PLYP-D3(BJ)": 2.07, "CCSD(T)": 1.93}, {"member": "e⁻ + SiMe3(NC4H8) → SiMe2(NC4H8) + CH3⁻", "ωB97M-V": 3.9, "PBE0-D3(BJ)": 3.78, "r²SCAN-D4": 3.66, "B2GP-PLYP-D3(BJ)": 3.82, "CCSD(T)": 3.81}], "agreement": {"margin": 0.05, "all methods": {"on_each_member's_sign": {"agree": 3, "disagree": 0}, "on_each_pair's_order": {"agree": 3, "disagree": 0}}, "PBE0-D3(BJ) against ωB97M-V": {"on_each_member's_sign": {"agree": 3, "disagree": 0}, "on_each_pair's_order": {"agree": 3, "disagree": 0}, "mean_difference": 0.06, "mean_absolute_difference_as_percent_of_the_mean_size": 5.8, "mean_absolute_difference_in_changes_between_members_as_percent_of_their_mean_size": 23.4}, "r²SCAN-D4 against ωB97M-V": {"on_each_member's_sign": {"agree": 3, "disagree": 0}, "on_each_pair's_order": {"agree": 3, "disagree": 0}, "mean_difference": -0.0167, "mean_absolute_difference_as_percent_of_the_mean_size": 8.2, "mean_absolute_difference_in_changes_between_members_as_percent_of_their_mean_size": 28.9}, "B2GP-PLYP-D3(BJ) against ωB97M-V": {"on_each_member's_sign": {"agree": 3, "disagree": 0}, "on_each_pair's_order": {"agree": 3, "disagree": 0}, "mean_difference": 0.01, "mean_absolute_difference_as_percent_of_the_mean_size": 3.7, "mean_absolute_difference_in_changes_between_members_as_percent_of_their_mean_size": 12.9}, "CCSD(T) against ωB97M-V": {"on_each_member's_sign": {"agree": 3, "disagree": 0}, "on_each_pair's_order": {"agree": 3, "disagree": 0}, "mean_difference": -0.05, "mean_absolute_difference_as_percent_of_the_mean_size": 2.6, "mean_absolute_difference_in_changes_between_members_as_percent_of_their_mean_size": 7.0}}}, {"quantity": "the threshold at 0 K of dissociative ionisation, in eV", "methods_and_checks": ["A threshold is the least energy that an electron has to bring for the parts at rest, with no barrier or resonance calculated, and a negative one means that the step gives out energy. Single points in PySCF, in a triple-zeta basis with diffuse functions (quadruple zeta for CCSD(T)), on ωB97X-D3(BJ) structures, with a shared spin–orbit shift and, unless the value is vertical, zero-point energy. A member may never have been made. Each ion has the lowest form that any start reached. Other isomers weren't searched for, and may lie lower. The check that follows covers only the members that are marked as within it. On 16 measured thresholds of dissociative ionisation (of halomethanes, three hydrides and three carbonyls), ωB97M-V is off by a mean of 0.25 eV (2.1%), which passes the limit of 3% that was set beforehand, as do its trends."], "members": [{"member": "e⁻ + SiMe(NC4H8) → Si(NC4H8)⁺ + CH3 + 2 e⁻", "ωB97M-V": 9.26, "PBE0-D3(BJ)": 9.37, "r²SCAN-D4": 9.25, "B2GP-PLYP-D3(BJ)": 9.2, "CCSD(T)": 9.34}, {"member": "e⁻ + SiMe2(NC4H8) → SiMe(NC4H8)⁺ + CH3 + 2 e⁻", "ωB97M-V": 9.42, "PBE0-D3(BJ)": 9.43, "r²SCAN-D4": 9.27, "B2GP-PLYP-D3(BJ)": 9.33, "CCSD(T)": 9.47}, {"member": "e⁻ + SiMe3(NC4H8) → SiMe2(NC4H8)⁺ + CH3 + 2 e⁻", "ωB97M-V": 9.12, "PBE0-D3(BJ)": 9.05, "r²SCAN-D4": 8.91, "B2GP-PLYP-D3(BJ)": 9.0, "CCSD(T)": 9.17}], "agreement": {"margin": 0.05, "all methods": {"on_each_member's_sign": {"agree": 3, "disagree": 0}, "on_each_pair's_order": {"agree": 2, "disagree": 0, "too_close_to_tell": 1}}, "PBE0-D3(BJ) against ωB97M-V": {"on_each_member's_sign": {"agree": 3, "disagree": 0}, "on_each_pair's_order": {"agree": 3, "disagree": 0}, "mean_difference": 0.0167, "mean_absolute_difference_as_percent_of_the_mean_size": 0.7, "mean_absolute_difference_in_changes_between_members_as_percent_of_their_mean_size": 60.0}, "r²SCAN-D4 against ωB97M-V": {"on_each_member's_sign": {"agree": 3, "disagree": 0}, "on_each_pair's_order": {"agree": 2, "disagree": 0, "too_close_to_tell": 1}, "mean_difference": -0.123, "mean_absolute_difference_as_percent_of_the_mean_size": 1.3, "mean_absolute_difference_in_changes_between_members_as_percent_of_their_mean_size": 66.7}, "B2GP-PLYP-D3(BJ) against ωB97M-V": {"on_each_member's_sign": {"agree": 3, "disagree": 0}, "on_each_pair's_order": {"agree": 3, "disagree": 0}, "mean_difference": -0.09, "mean_absolute_difference_as_percent_of_the_mean_size": 1.0, "mean_absolute_difference_in_changes_between_members_as_percent_of_their_mean_size": 20.0}, "CCSD(T) against ωB97M-V": {"on_each_member's_sign": {"agree": 3, "disagree": 0}, "on_each_pair's_order": {"agree": 3, "disagree": 0}, "mean_difference": 0.06, "mean_absolute_difference_as_percent_of_the_mean_size": 0.6, "mean_absolute_difference_in_changes_between_members_as_percent_of_their_mean_size": 10.0}}}, {"quantity": "the threshold at 0 K of dissociative attachment, with the electron on what remains, in eV", "methods_and_checks": ["A threshold is the least energy that an electron has to bring for the parts at rest, with no barrier or resonance calculated, and a negative one means that the step gives out energy. Single points in PySCF, in a triple-zeta basis with diffuse functions (quadruple zeta for CCSD(T)), on ωB97X-D3(BJ) structures, with a shared spin–orbit shift and, unless the value is vertical, zero-point energy. A member may never have been made. Each ion has the lowest form that any start reached. Other isomers weren't searched for, and may lie lower. Thresholds of attachment aren't checked against measurements."], "members": [{"member": "e⁻ + SiMe(NC4H8) → Si(NC4H8)⁻ + CH3", "note": "The singlet of Si(NC4H8)⁻ lies too close to its triplet to be sure of its spin.", "ωB97M-V": 3.09, "PBE0-D3(BJ)": 2.73, "r²SCAN-D4": 2.5, "B2GP-PLYP-D3(BJ)": 2.89, "CCSD(T)": 2.89}, {"member": "e⁻ + SiMe2(NC4H8) → SiMe(NC4H8)⁻ + CH3", "ωB97M-V": 2.17, "PBE0-D3(BJ)": 2.18, "r²SCAN-D4": 2.03, "B2GP-PLYP-D3(BJ)": 2.18, "CCSD(T)": 2.09}, {"member": "e⁻ + SiMe3(NC4H8) → SiMe2(NC4H8)⁻ + CH3", "ωB97M-V": 3.03, "PBE0-D3(BJ)": 3.0, "r²SCAN-D4": 2.86, "B2GP-PLYP-D3(BJ)": 3.01, "CCSD(T)": 2.95}], "agreement": {"margin": 0.05, "all methods": {"on_each_member's_sign": {"agree": 3, "disagree": 0}, "on_each_pair's_order": {"agree": 2, "disagree": 1}}, "PBE0-D3(BJ) against ωB97M-V": {"on_each_member's_sign": {"agree": 3, "disagree": 0}, "on_each_pair's_order": {"agree": 2, "disagree": 1}, "mean_difference": -0.127, "mean_absolute_difference_as_percent_of_the_mean_size": 4.8, "mean_absolute_difference_in_changes_between_members_as_percent_of_their_mean_size": 40.2}, "r²SCAN-D4 against ωB97M-V": {"on_each_member's_sign": {"agree": 3, "disagree": 0}, "on_each_pair's_order": {"agree": 2, "disagree": 1}, "mean_difference": -0.3, "mean_absolute_difference_as_percent_of_the_mean_size": 10.9, "mean_absolute_difference_in_changes_between_members_as_percent_of_their_mean_size": 48.9}, "B2GP-PLYP-D3(BJ) against ωB97M-V": {"on_each_member's_sign": {"agree": 3, "disagree": 0}, "on_each_pair's_order": {"agree": 2, "disagree": 1}, "mean_difference": -0.07, "mean_absolute_difference_as_percent_of_the_mean_size": 2.8, "mean_absolute_difference_in_changes_between_members_as_percent_of_their_mean_size": 22.8}, "CCSD(T) against ωB97M-V": {"on_each_member's_sign": {"agree": 3, "disagree": 0}, "on_each_pair's_order": {"agree": 2, "disagree": 1}, "mean_difference": -0.12, "mean_absolute_difference_as_percent_of_the_mean_size": 4.3, "mean_absolute_difference_in_changes_between_members_as_percent_of_their_mean_size": 13.0}}}]}